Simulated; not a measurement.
{"formula": "Ti5Si", "space_group": "Cmmm", "property": "magnetic ground state among collinear orders", "method": {"name": "r²SCAN", "program": "dft", "known_error": "On metals with no moment on V to Ni or in an f shell in our tests, it told rightly whether a magnet has a net moment or is an antiferromagnet in 4 of 7, gave moments to 7 of 18 that have no magnetic order, and made weak magnets' moments several times too large. Its competing phases and elements may have used one too. Put on one zero, their energies agreed within 0.13 meV per atom in nine of ten, but about one magnetic run in fifty ended in another state."}, "notes": ["The moments are spins alone, and a site's is that within a sphere whose radius is about 0.4 of its atom's shortest bond.", "A label such as Ti3 counts that element's sites, in the structure's order."], "caution": "Some of these results are doubtful; see the notes after them.", "structure": {"cell": {"a": 3.88, "b": 13.118, "c": 3.828}, "sites": [["Ti", "2a", 0, 0, 0], ["Ti", "4i", 0, 0.3455, 0], ["Ti", "4j", 0, 0.1637, 0.5], ["Si", "2c", 0.5, 0, 0.5]], "relaxed_in": "r²SCAN", "starting_structure": "a calculated one from the Alexandria database"}, "values": {"magnetic_order": "antiferromagnetic", "kind_of_order_is_decided_in_this_method": true, "net_moment_μB_per_formula_unit": 0.0, "site_moments_μB": {"Ti3": [0.69, -0.69]}, "list_of_orders": [{"order": "the ground state's order (spins opposed in all of the Ti3–Ti3 pairs at 2.91 Å and all at 4.33 Å)", "energy_meV_per_magnetic_atom": -18.2}, {"order": "spins opposed in all of the Ti1–Ti2 pairs at 2.82 Å", "energy_meV_per_magnetic_atom": -16.3}, {"order": "spins opposed in none of the Ti2–Ti3 pairs at 2.73 Å, all of the Ti1–Ti2 pairs at 2.82 Å, all of the Ti3–Ti3 pairs at 2.91 Å and none at 4.33 Å (0.2 to 0.5 μB on Ti)", "energy_meV_per_magnetic_atom": -16.1}, {"order": "no moments", "energy_meV_per_magnetic_atom": 0}]}, "ground_state": {"method": "r²SCAN", "program": "dft", "energy_above_hull_meV_per_atom": 75}, "notes_on_the_results": {"notes": ["By their coarse meshes of k-points, the list's energies can be several meV off.", "Another structure of this formula, one from the Materials Project in space group R32, lies 22 meV per atom below the crystal.", "Spins are opposed in all of the Ti3–Ti3 pairs at 2.98 Å and in all at 3.83 Å. Only some starts reach its moments, and DFT often gives such a metal moments that the real one lacks, so this one's may not be real.", "This is the lowest state found from 29 collinear starts. The list's distances and energies, per magnetic atom, are from rougher runs with fewer k-points, on the structure relaxed from parallel spins. With the two compared states relaxed and with the full k-points, this state lies 26 meV per magnetic atom below the state without moments. The list leaves out further states, from −11.7 up. The atoms that count as magnetic here are 2/5 of the Ti."]}}